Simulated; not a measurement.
{"formula": "Y3Mg3PdAu2", "space_group": "P-62m", "property": "plasma frequency and Fermi velocity", "method": {"name": "r²SCAN", "program": "The DFT code and BoltzTraP2 26.3.1", "known_error": "In our tests on 28 metals, its plasma frequencies missed the measured ones by 13% in the median and were mostly too high, most of all in the magnets Fe and FeSn, at 1.7 and 2.6 times the measured."}, "notes": ["BoltzTraP2 interpolated the bands from 228 irreducible k-points. The sums over the Fermi surface are at 300 K, without spin–orbit coupling. The plasma frequency is Drude's, unscreened. All electrons are taken to have one mean free path λ, which isn't calculated. Correlations that make electrons heavier are left out."], "structure": {"cell": {"a": 7.555, "c": 4.068}, "sites": [["Y", "3f", 0.4105, 0, 0], ["Mg", "3g", 0.7594, 0, 0.5], ["Pd", "1a", 0, 0, 0], ["Au", "2d", "1/3", "2/3", 0.5]], "relaxed_in": "r²SCAN", "starting_structure": "a calculated one from the Open Quantum Materials Database"}, "values": {"plasma_frequency_eV": 3.79, "rms_fermi_velocity_1e5_m_per_s": 4.0, "resistivity_times_mean_free_path_1e-16_ohm_m2": 15.3, "lowest_plasma_frequency_eV": 3.1, "highest_plasma_frequency_eV": 4.89, "resistivity_times_mean_free_path_along_best_axis_1e-16_ohm_m2": 8.99, "resistivity_times_mean_free_path_along_worst_axis_1e-16_ohm_m2": 23.6}, "ground_state": {"method": "r²SCAN", "program": "dft", "energy_above_hull_meV_per_atom": 1, "magnetic_order": "none"}, "notes_on_the_results": {"notes": ["The plasma frequency is 3.10 eV in the ab plane and 4.89 along c, with a root mean square of 3.79. On their own k-mesh, these sums have 0.77 states per eV and atom at the Fermi level.", "The resistivity times λ is 23.6 × 10⁻¹⁶ Ω m² in the ab plane and 8.99 along c, with a harmonic mean of 15.3."]}, "run_times": {"this_property": ["r²SCAN single point with band energies (9 atoms, 270 k-points, bands at 49 k-points): 28 s on 4 vCPUs (AMD EPYC).", "r²SCAN single point with band energies, 4 runs (9 atoms, 270 k-points): from 15 s (bands at 108 k-points) to 28 s (bands at 320 k-points) on 16 vCPUs (AMD EPYC), summing to 80 s.", "BoltzTraP2, band interpolation and Boltzmann transport, 3 runs (9 atoms, 6 bands): from 6 s (49 irreducible k-points) to 9 s (228 irreducible k-points) on 4 vCPUs (AMD EPYC), summing to 21 s.", "Together these used 25 vCPU-minutes."]}}